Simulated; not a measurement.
{"formula": "BiOCl", "space_group": "P4/nmm", "property": "point defect", "of": {"defect": "O vacancy"}, "method": {"name": "HSE06 supercell at one k-point, with the atoms held where r²SCAN+rVV10 left them after a search in PBEsol, and corrected for its size", "program": "VASP 6.6.1, with our DFT code for the band gap and the permittivities, and pydefect 0.10.1 for the correction", "known_error": "Seven anion vacancies' levels were 0.5 eV from measured ones on average."}, "notes": ["Charges from +2 to −4 were calculated, in a supercell of 48 atoms whose images lie 10.7 Å apart. There, at one mean-value k-point, away from Γ, VASP relaxed 16 defect structures with PBEsol, and then, with r²SCAN+rVV10, the best at each charge that the defect held. A relaxation stops, often at its first step in the second functional, once it is predicted to gain under 4 meV more in the first or 8 meV in the second, and that gain is counted. One that runs out of steps may have up to 50 meV left. The size correction (after Kumagai and Oba) uses a static permittivity of 12 to 59 by axis.", "In such a compound of Bi, HSE06's gap may be too wide as well as too narrow, and the levels' depths err with it.", "The remaining notes are on the crystal's structure and ground state.", "Without spin–orbit coupling, a wide gap in r²SCAN+rVV10 of an oxide of Bi is typically within about 10% of the measured edge of absorption.", "With spin–orbit coupling a gap in r²SCAN+rVV10 is usually too narrow, so it needn't be nearer the real one than the gap without."], "values": {"host_band_gap_eV": 3.58, "stable_charges": [2, 0], "transition_levels": [{"charges": "+2/0", "above_valence_band_eV": 2.5, "below_conduction_band_eV": 1.08}]}, "structure": {"origin_choice": 2, "cell": {"a": 3.887, "c": 7.377}, "sites": [["Bi", "2c", 0.25, 0.25, 0.17], ["O", "2a", 0.75, 0.25, 0], ["Cl", "2c", 0.25, 0.25, 0.6492]], "relaxed_in": "r²SCAN+rVV10", "starting_structure": "a measured one from the Crystallography Open Database"}, "ground_state": {"method": "r²SCAN+rVV10", "program": "our DFT code", "energy_above_hull_meV_per_atom": 0, "magnetic_order": "none"}, "notes_on_the_results": {"notes": ["VASP then ran HSE06 on five of the defect's structures and on the perfect cell, with the atoms held. Those are the states that were stable in r²SCAN or might become so, and the hybrid hasn't tested any other charge. The valence-band top is the perfect cell's highest level, moved by r²SCAN's step from its k-point to the true top, and the gap of 3.6 eV is HSE06's by our DFT code. These values leave out spin–orbit coupling, which narrows the ground state's gap by 0.33 eV.", "As the Fermi level rises through the gap, the defect's charge goes from +2 to 0. (+2/0) lies 2.50 eV above the valence-band top and 1.08 eV below the conduction-band bottom. It takes more than one electron at once (negative U), and there the charge +1 lies 0.13 eV higher. No negative state was found to be stable in the gap (though the crossing (0/−1) lies only 0.18 eV inside the conduction band).", "Counting from the valence-band top, the study from r²SCAN+rVV10's energies, in the same gap, has (+2/0) at 2.43 eV.", "At a charge of +2, its 4 nearest Bi (at first 2.31 Å away) move about 0.25 Å outwards, and its 4 nearest O (at first 2.75 Å away) move about 0.1 Å inwards. At a charge of 0, its 4 nearest Bi (at first 2.31 Å away) move about 0.05 Å inwards, and its 4 nearest O (at first 2.75 Å away) move by under 0.05 Å on average."]}, "run_times": {"this_property": ["Our DFT code, r²SCAN single point, 2 runs (6 atoms): 3 s (72 k-points) and 6 s (384 k-points) on 4 vCPUs (AMD EPYC).", "Our DFT code, r²SCAN single point with band energies, 4 runs (6 atoms, 72 k-points): from 4 s (bands at 10 k-points) to 7 s (bands at 51 k-points) on 4 vCPUs (AMD EPYC), summing to 22 s.", "Our DFT code, HSE06 single point with band energies (6 atoms, 75 k-points, bands at 4 k-points): 16 s on 16 vCPUs (AMD EPYC).", "Our DFT code, r²SCAN single point with band energies (6 atoms, 216 k-points, bands at 4 k-points): 6 s on 4 vCPUs (AMD EPYC).", "Our DFT code, r²SCAN DFPT Γ-point phonons, permittivity and Born charges with their ground state (6 atoms, 72 k-points, further k-points of its own for the field's response): 26 s on 4 vCPUs (AMD EPYC).", "Our DFT code, r²SCAN DFPT Γ-point phonons with their ground state (6 atoms, 300 k-points): 18 s on 16 vCPUs (AMD EPYC).", "pydefect, finite-size charge corrections, 24 runs: 2 to 4 s each on 4 vCPUs (AMD EPYC), summing to 69 s.", "Its runs, timed or not, include those on the perfect crystal, and the semilocal search for the defect's structures."]}}